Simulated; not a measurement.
{"formula": "In", "space_group": "I4/mmm", "property": "dilute substitutional solute", "of": {"solute": "Co"}, "method": {"name": "r²SCAN supercell, relaxed in a fixed cell and corrected for its strain", "program": "dft", "known_error": "In pure non-magnetic metals, plain r²SCAN missed 22 measured heats of solution by 0.13 eV on average and up to 0.5, 32 changes of volume by 0.6 Å³ and up to 3.8, with transition metals' the worst, and 18 bindings with a vacancy by 0.07 eV and up to 0.2, and all three heats at saturation were 0.3 to 0.7 eV too high."}, "notes": ["Those differ slightly, which adds to the error of any difference between the runs, and can by itself fail a check.", "One atom of Co took the place of one of In in a supercell of 48 atoms that repeats every 9.3 Å, and the atoms were relaxed in the fixed cell.", "No site between the atoms was calculated. Each relaxation kept its starting symmetry, so a lower form with less would have been missed. Zero-point motion and the entropy of vibrations are left out."], "structure": {"cell": {"a": 3.286, "c": 4.872}, "sites": [["In", "2a", 0, 0, 0]], "relaxed_in": "r²SCAN", "starting_structure": "a measured one from the Crystallography Open Database"}, "values": {"replaces": "In", "heat_of_solution_from_its_element_eV": 1.58, "heat_of_solution_at_saturation_eV": 1.62, "change_of_volume_Å3_per_solute_atom": -19.4, "solute_moment_μB": 2.0}, "ground_state": {"method": "r²SCAN", "program": "dft", "energy_above_hull_meV_per_atom": 0, "magnetic_order": "none"}, "notes_on_the_results": {"notes": ["Its heat of solution is 1.58 eV, counted from ferromagnetic fcc Co (space group Fm-3m, lower in r²SCAN than its usual form). At saturation the heat is 1.62 eV, with a chemical potential, counted from the element at 0 K, of −0.05 eV for Co, in equilibrium with solid CoIn₃ from the Materials Project. The higher that is, the less dissolves. r²SCAN puts the magnetic metal Co too low in energy beside many of its compounds, so a heat that is counted from it may be some tenths of an eV too high, above all where the solute loses its moment.", "Relaxing moves the nearest atoms: 12 In by 0.06 to 0.38 Å inwards. By the cell's stress and the host's bulk modulus, each atom of Co would shrink the crystal by 19.4 Å³, or 74% of a mean atom's volume. For the fixed cell's strain, 0.02 eV has been taken off its energy there. For so large a misfit, larger cells changed the heats by up to 0.2 eV in our tests. The Co has a moment of 1.98 μB. A real solute's may fluctuate or be screened, which this calculation can't show, and its size and heat depend on it. The cell has a net moment of 1.84 μB, along the solute's."]}, "run_times": {"this_property": ["Choice of a supercell: 3 s on 16 vCPUs (Intel Xeon).", "r²SCAN single point, 3 runs (1 atom, 6,144 k-points): 31 to 36 s each on 4 vCPUs (AMD EPYC), summing to 1.7 min.", "r²SCAN relaxation in a fixed cell, 2 runs (48 atoms, 18 k-points): 23 s (4 steps) and 51 s (8 steps) on 16 vCPUs (AMD EPYC).", "r²SCAN single point, 2 runs (48 atoms, spin-polarised): 88 s (18 k-points) and 12 min (128 k-points) on 16 vCPUs (AMD EPYC).", "r²SCAN relaxation in a fixed cell (48 atoms, 18 k-points, spin-polarised, 4 steps): 6.9 min on 16 vCPUs (Intel Xeon).", "Together these used 6.0 vCPU-hours.", "Its runs, timed or not, include those on the perfect crystal, but not any shared ones behind its elements' energies and its competing phases."]}}